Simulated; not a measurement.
{"formula": "Cr3FeAl2", "space_group": "P4mm", "property": "magnetocrystalline anisotropy and orbital moments", "method": {"name": "r²SCAN with spin–orbit coupling, in the projected form, by second variation, summed by tetrahedra", "program": "dft", "known_error": "On 20 ferromagnetic metals in our tests, given their measured structures and orders, it had the measured easy direction for 16 and the anisotropy constant within a factor of two for 10, but another order can reverse its sign. r²SCAN has no unique form for spins that can tilt. On 60 random magnets with small cells, in the DFT code but with smearing, older PAW data and coarser k-meshes, the spin–orbit part in its multicollinear form, which we trust less, differed from the projected form's by a median of 21%, and had the other sign for 6. In the projected form, second variation came within 10% of self-consistent runs for 56 of the 58 of those that had both."}, "notes": ["The anisotropy is for 0 K, and includes the dipolar energy. We haven't tested the orbital moments against measurements.", "The remaining notes are on the crystal's structure and ground state.", "r²SCAN puts the magnetic metals Cr, Fe and Co too low in energy beside many of their compounds, so one that has been made can seem unstable, most of all where that element is among its competing phases.", "r²SCAN can give a metal moments that are too large, or that the real one lacks, and can choose the wrong order.", "r²SCAN's large moments on Cr made several metals' volumes over 5% too large in our tests."], "structure": {"cell": {"a": 2.996, "c": 8.773}, "sites": [["Cr", "1a", 0, 0, 0], ["Cr", "1a", 0, 0, 0.3492], ["Cr", "1b", 0.5, 0.5, 0.4943], ["Fe", "1b", 0.5, 0.5, 0.8504], ["Al", "1a", 0, 0, 0.6849], ["Al", "1b", 0.5, 0.5, 0.1675]], "relaxed_in": "r²SCAN", "starting_structure": "a guess, made by putting other elements into another crystal's structure, and relaxing or resizing it with learned potentials"}, "values": {"anisotropy_constant_MJ_per_m3": -0.39, "anisotropy_energy_meV_per_magnetic_atom": -0.048, "easy_plane_at_right_angles_to": "c", "direction_is_clear_of_the_k_point_error": true, "field_that_turns_it_out_of_the_plane_T": 3.7, "spin_magnetisation_T": 0.26, "orbital_moments_μB": {"spins along c": {"Cr1": -0.006, "Cr2": -0.008, "Cr3": -0.011, "Fe": 0.049}, "spins along a": {"Cr1": -0.001, "Cr2": -0.004, "Cr3": -0.006, "Fe": 0.056}}}, "ground_state": {"method": "r²SCAN", "program": "dft", "energy_above_hull_meV_per_atom": 130, "magnetic_order": "ferrimagnetic"}, "notes_on_the_results": {"notes": ["In the calculated order, spins are opposed in all of the Cr2–Cr3 pairs at 2.47 Å and in all of the Cr1–Fe pairs at 2.49 Å. An element's sites are numbered as they come in the structure. The real crystal's pattern can be another.", "Spin–orbit coupling is added to the collinear state by second variation. In r²SCAN the spin moments within atomic spheres are Cr1 −0.98, Cr2 −2.41, Cr3 2.55, Fe 2.76, Al1 −0.07, Al2 0.03 μB. The magnetic atoms are taken to be those of Cr1, Cr2, Cr3 and Fe.", "The spins lie in the plane at right angles to c. Along c they cost 0.048 meV per magnetic atom more, so K = −0.388 MJ/m³, to within about 0.071 from the k-points and how they are summed.", "In meV per magnetic atom, the energy along a less that along c is made of −0.0241 from spin–orbit coupling in second variation with smearing, +0.0043 from removing the smearing and −0.0278 from the dipolar fields between the atoms (without a sample's shape). Half the change in each element's spin–orbit energy is Cr −0.0146, Fe −0.0111, Al +0.0014. That splits what two elements cause together equally between them, and would add up to the first part if second order were exact.", "Orbital moments are means over a site's atoms, projected on orthogonalised (Löwdin) atomic orbitals, in second variation, and positive where parallel to the atom's spin.", "As a magnet it has no easy axis, and so no magnetic hardness.", "The dipolar part is summed over the spin density of the run without spin–orbit coupling. It leaves out each atom's field on itself, taking an atom to be all the points that lie nearest to it. With touching spheres as the atoms, it would be −0.0275 meV per magnetic atom, in place of −0.0278.", "In its projected form, r²SCAN sees the spin density only along the direction that is being tested, so a tilt of the spins away from that direction has no exchange field.", "The finest k-mesh has 3,888 points. The directions' energies are summed on it by tetrahedra, which have no smearing but converge more slowly with the k-mesh. The density, the spin and orbital moments and the elements' shares have a Gaussian smearing of 0.1 eV. The PAW data and the cutoff, of 561 eV, are the defaults of the DFT code."]}, "run_times": {"this_property": ["r²SCAN single point (6 atoms, 486 k-points, spin-polarised): 22 s on 4 vCPUs (Intel Xeon).", "NumPy and SciPy, dipolar sum over the spin density: 4 s on 4 vCPUs (Intel Xeon).", "r²SCAN single point with force-theorem magnetic anisotropy, continued from the converged state (6 atoms, 486 k-points, 3,888-point k-mesh for the non-self-consistent bands, spin-polarised): 2.6 min on 4 vCPUs (Intel Xeon).", "Together these used 12 vCPU-minutes."]}}